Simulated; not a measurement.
{"formula": "MoSe2", "space_group": "P-6m2", "property": "large polarons", "method": {"name": "r²SCAN+rVV10, by Fröhlich's model and Feynman's solution of it, from the band masses, the Born charges and the vibrations at Γ, with the response to a field in r²SCAN", "program": "dft", "known_error": "In our tests on six simple semiconductors and halides, the electrons' coupling lay within 20% of the value that follows from measurements in five (listed by Devreese, arXiv:cond-mat/0004497) and was half of it in CuCl (whose measured phonon we took from memory), and holes, edges of d or f bands and compounds of Pb, Bi or Po weren't tested."}, "notes": ["Spin–orbit coupling is left out. Where an edge is made of the levels of Se, other than s levels, it can change that carrier's mass severalfold, and the other values change with the mass.", "Masses are in electron masses, at the polar phonons' energy from each band edge, and α is the Fröhlich coupling. The model leaves out short-range forces, which can trap a carrier whatever its α.", "Here k is in the reciprocal vectors of the cell that is given."], "caution": "Some of these results are doubtful; see the notes after them.", "values": {"electron_frohlich_coupling": 0.027, "electron_polaron_binding_meV": 1.0, "electron_polaron_mass_m_e": 0.63, "hole_frohlich_coupling": 0.036, "hole_polaron_binding_meV": 1.3, "hole_polaron_mass_m_e": 1.1, "mean_longitudinal_polar_phonon_meV": 37}, "structure": {"cell": {"a": 3.304, "c": 20.25}, "sites": [["Mo", "1a", 0, 0, 0], ["Mo", "2h", "1/3", "2/3", 0.3233], ["Se", "2g", 0, 0, 0.2414], ["Se", "2g", 0, 0, 0.4051], ["Se", "2h", "1/3", "2/3", 0.0819]], "relaxed_in": "r²SCAN+rVV10", "starting_structure": "a calculated one from the Alexandria database"}, "ground_state": {"method": "r²SCAN+rVV10", "program": "dft", "energy_above_hull_meV_per_atom": 8, "magnetic_order": "none"}, "notes_on_the_results": {"notes": ["ε∞ is 12.28 and ε₀ is 12.6, and 1/ε∞ − 1/ε₀, as a mean over directions, is 0.00178. The longitudinal polar modes that screen most lie between 36 and 44 meV.", "Electrons, at a point near k = (0.18, 0.18, 0): the conductivity mass is 0.63, and α uses ⟨√m⟩² = 0.63. Summed over the polar modes, α is 0.03, and with a mean phonon of 37 meV the length √(ħ/2mω) is 12.8 Å. The polaron is bound by 1.0 meV, and its mass is 0.63. Another valley at K, 0.14 eV further from the gap, is left out.", "Holes, at A: the conductivity mass is 1.1, and α uses ⟨√m⟩² = 1.1. Summed over the polar modes, α is 0.04, and with a mean phonon of 37 meV the length √(ħ/2mω) is 9.8 Å. The polaron is bound by 1.3 meV, and its mass is 1.1.", "The lowest vibration at Γ, at 4 cm⁻¹, is too near zero to tell whether the crystal would distort.", "In this method a strain lowers the structure's energy, so it is mechanically unstable, and these values are for it undistorted.", "With so narrow a calculated gap, ε∞ and a light band's mass can be far off, and the polarons' values with them.", "The remaining notes are on the crystal's structure and ground state.", "The crystal lies 8 meV per atom above another structure of this formula, one from the Materials Project in space group R3m.", "At its size, the gap in r²SCAN+rVV10 is typically 20 to 40% too narrow, by our tests, and can be under half the real one."]}, "run_times": {"this_property": ["r²SCAN+rVV10 finite-difference Γ-point phonons with their ground state (9 atoms, 128 k-points): 63 s on 16 vCPUs (AMD EPYC).", "r²SCAN DFPT permittivity and Born charges with their ground state (9 atoms, 128 k-points, further k-points of its own for the field's response): 21 s on 16 vCPUs (AMD EPYC).", "r²SCAN+rVV10 single point with band energies (9 atoms, 98 k-points, bands at 99 k-points): 15 s on 16 vCPUs (AMD EPYC).", "r²SCAN+rVV10 single point with band energies, 4 runs (9 atoms, 98 k-points): from 10 s (bands at 5 k-points) to 22 s (bands at 42 k-points) on 4 vCPUs (AMD EPYC), summing to 52 s.", "Together these used 30 vCPU-minutes."]}}